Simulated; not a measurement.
{"formula": "Ba2GdInSe5", "space_group": "Cmc2_1", "property": "lattice thermal conductivity", "of": {"temperature_K": 600}, "method": {"name": "the phonons' Boltzmann equation with three-phonon, four-phonon and isotope scattering but none by spins, and wave-like tunnelling between branches, on forces from r²SCAN+rVV10", "program": "The DFT code, phono3py 4.13 and FourPhonon 1.3, with our own scripts for the force constants", "known_error": "In our test of r²SCAN near 300 K on 44 crystals that are bonded in three dimensions, it lay typically 13% above single crystals' measured values and 50% above polycrystals', and one in ten was off by a factor of 2. None of those was a metal or a magnet, or held hydrogen."}, "notes": ["The conductivity is a mean over directions, for the perfect lattice as it is at 0 K, whether or not that survives to this temperature.", "The force constants were fitted to the forces in 40 randomly displaced supercells, with Born charges found by perturbation theory with PBEsol, on the crystal as relaxed in that.", "The strongest bonds set the cubic forces' share, which says little of a loosely held atom.", "The carriers' medians are weighted by the heat that each mode carries, and that of the free path needn't be the product of the other two. These medians follow whichever modes still carry the heat, so more scattering can raise them.", "The carriers' speed along a direction is only its part that way, and the figures that name no direction are of the mean.", "Branches are counted from the lowest at each wavevector.", "The phonons' mesh has 390 wavevectors, and a listed mode's share of the heat is that of all its equivalent wavevectors together. The modes nearest Γ also stand for the longer waves that the mesh misses, so their shares, and those of the lowest frequencies, depend on the mesh.", "Tunnelling between branches is in the conductivity, and is left out of the shares of the heat and of the medians.", "An element's sites are numbered in the order in which the structure lists them.", "The heat capacity and the diffusivity too are the vibrations' alone.", "Wavevectors q are in the reciprocal axes of the conventional cell.", "The remaining notes are on the crystal's structure and ground state.", "The gap in r²SCAN+rVV10 is typically 20 to 30% too narrow, by our tests.", "r²SCAN+rVV10 can choose the wrong magnetic order, or give one to a crystal that really has none."], "values": {"conductivity_W_per_m_K": 0.92, "conductivity_by_axis_W_per_m_K": {"a": 1.5, "b": 0.55, "c": 0.69}, "isotopically_pure_conductivity_W_per_m_K": 0.93, "conductivity_in_100_nm_grains_W_per_m_K": 0.79, "conductivity_by_axis_within_one_100_nm_grain_W_per_m_K": {"a": 1.3, "b": 0.47, "c": 0.57}, "frequency_below_which_heat_is_carried_in_100_nm_grains_cm-1": {"50%": 41, "90%": 93}, "percent_of_heat_by_the_lowest_three_branches_in_100_nm_grains": 53, "lattice_thermal_diffusivity_mm2_per_s": 0.67, "isochoric_heat_capacity_MJ_per_m3_K": 1.37, "heat_carriers": {"median_free_path_nm": 11, "median_speed_km_per_s": 1.6, "median_lifetime_ps": 6.4, "percent_of_heat_capacity_that_carries_half_the_heat": 1.4}, "heat_carriers_along_the_best_direction": {"median_speed_km_per_s": 1.3, "median_lifetime_ps": 5.0, "percent_of_heat_capacity_that_carries_half_the_heat": 1.6}, "heat_carriers_along_the_worst_direction": {"median_speed_km_per_s": 1.2, "median_lifetime_ps": 9.9, "percent_of_heat_capacity_that_carries_half_the_heat": 0.23}, "frequency_below_which_heat_is_carried_cm-1": {"50%": 35, "90%": 89}, "percent_of_heat_by_frequency_cm-1": {"0 to 20": 23, "20 to 40": 34, "40 to 60": 21, "60 to 80": 9, "80 to 100": 6, "100 to 120": 2, "120 to 140": 1, "over 140": 4}, "percent_of_heat_by_branch": {"1": 22, "2": 18, "3": 19, "4": 6, "5": 4, "6": 3, "7 to 54": 27}, "modes_that_carry_the_most_heat": [{"branch": 3, "at": "q = (1/13, 0, 0)", "equivalent_wavevectors": 2, "frequency_cm-1": 23, "speed_km_per_s": 3.8, "lifetime_ps": 22, "percent_of_heat": 3.3}, {"branch": 3, "at": "q = (0, 0, 1/5)", "equivalent_wavevectors": 2, "frequency_cm-1": 16, "speed_km_per_s": 3.1, "lifetime_ps": 36, "percent_of_heat": 2.9}, {"branch": 1, "at": "q = (1/13, 0, 1/5)", "equivalent_wavevectors": 4, "frequency_cm-1": 14, "speed_km_per_s": 1.9, "lifetime_ps": 50, "percent_of_heat": 2.8}, {"branch": 3, "at": "q = (1/13, 1/3, 0)", "equivalent_wavevectors": 4, "frequency_cm-1": 29, "speed_km_per_s": 3.4, "lifetime_ps": 9.9, "percent_of_heat": 2.0}, {"branch": 3, "at": "q = (0, 1/3, 1/5)", "equivalent_wavevectors": 4, "frequency_cm-1": 25, "speed_km_per_s": 2.9, "lifetime_ps": 13, "percent_of_heat": 1.9}, {"branch": 2, "at": "q = (1/13, 1/3, 1/5)", "equivalent_wavevectors": 8, "frequency_cm-1": 19, "speed_km_per_s": 1.8, "lifetime_ps": 18, "percent_of_heat": 1.8}, {"branch": 3, "at": "q = (1/13, 0, 1/5)", "equivalent_wavevectors": 4, "frequency_cm-1": 30, "speed_km_per_s": 3.6, "lifetime_ps": 7.2, "percent_of_heat": 1.6}, {"branch": 1, "at": "q = (1/13, 1/3, 1/5)", "equivalent_wavevectors": 8, "frequency_cm-1": 18, "speed_km_per_s": 1.9, "lifetime_ps": 14, "percent_of_heat": 1.5}], "heat_capacity_weighted_anharmonic_linewidth_percent_of_frequency": 3.2, "cubic_forces_at_classical_thermal_displacements_percent_of_harmonic": 28, "four_phonon_percent_of_heat_carrying_phonons_scattering": 12, "tunnelling_percent_of_conductivity": 17}, "structure": {"cell": {"a": 4.289, "b": 18.856, "c": 13.31}, "sites": [["Ba", "4a", 0, 0.1169, 0], ["Ba", "4a", 0, 0.1318, 0.3677], ["Gd", "4a", 0, 0.2106, 0.6645], ["In", "4a", 0, 0.4483, 0.2447], ["Se", "4a", 0, 0.049, 0.6316], ["Se", "4a", 0, 0.291, 0.0228], ["Se", "4a", 0, 0.3136, 0.3144], ["Se", "4a", 0, 0.3576, 0.6813], ["Se", "4a", 0, 0.4949, 0.9164]], "relaxed_in": "r²SCAN+rVV10", "starting_structure": "a measured one from the Crystallography Open Database"}, "ground_state": {"method": "r²SCAN+rVV10", "program": "dft", "energy_above_hull_meV_per_atom": 0, "magnetic_order": "antiferromagnetic"}, "notes_on_the_results": {"notes": ["The forces are those of the antiferromagnetic state that was calculated, at 0 K. Its spins then have less symmetry than the crystal, so the fit averages the force constants over their domains, and misses the harmonic forces by 0.4%. Heat that the spins carry is left out, and so is their scattering of phonons. That scattering would lower the lattice's part, above all where the spins are disordered. In our test at 300 K, MnF₂, MnO and MnTe, and NiO and Fe₂O₃ with a U, came out at 0.7 to 1.4 times their measured conductivities, but Cr₂O₃ at 3.4 times.", "The conductivity would be 13% higher without four-phonon scattering, and 2% lower in the relaxation-time approximation.", "Our own correction for the longest sound waves, which phono3py's mesh samples poorly, gives 10% of the conductivity.", "The grains' walls are taken to scatter every phonon. The conductivity in grains includes 0.16 W/(m K) of tunnelling, which was calculated again with the walls' scattering added to the modes' widths. The values by axis within one grain include tunnelling.", "Tunnelling isn't calculated again for the mean values without four-phonon scattering and with one isotope of each element, but is held at 0.16 W/(m K).", "By the fitted force constants, the lowest optical mode at Γ is 36 cm⁻¹, with 47% of its kinetic energy on Se (20% on Se1 and 10% on Se4), 22% on Gd, 18% on Ba (11% on Ba2) and 13% on In; and the lowest mode of the waves that double the cell, at q = (0, 0, 1/2), is 22 cm⁻¹, moving the atoms mostly along b, with 41% of its kinetic energy on Se, 29% on Ba (16% on Ba2 and 13% on Ba1), 18% on Gd and 13% on In. Under 40 cm⁻¹ the fit can be off by tens of cm⁻¹, and can hide a weak instability. A mode can be low because its atoms are heavy, so these shares needn't show which atom is held most loosely.", "A separate calculation of its harmonic spectrum, by frozen waves, found no imaginary mode at its own wavevectors."]}, "run_times": {"this_property": ["Drawing of randomly displaced supercells: 3 s on 4 vCPUs (AMD EPYC).", "r²SCAN+rVV10 single point, 42 runs (spin-polarised): from 41 s (108 atoms, 2 k-points) to 3.6 min (180 atoms, 2 k-points) on 16 vCPUs (AMD EPYC), summing to 78 min.", "r²SCAN+rVV10 single point, 2 runs (180 atoms, 2×2×2 k-mesh, spin-polarised): 2.9 to 5.2 min each on 32 vCPUs.", "PBEsol single point, 2 runs (36 atoms, spin-polarised): 23 s (12 k-points) and 41 s (40 k-points) on 16 vCPUs (AMD EPYC).", "PBEsol relaxation (36 atoms, 12 k-points, spin-polarised, 8 steps): 52 s on 16 vCPUs (AMD EPYC).", "PBEsol single point with band energies, 2 runs (36 atoms, 40 k-points, spin-polarised): 51 s (bands at 5 k-points) and 2.8 min (bands at 55 k-points) on 16 vCPUs (AMD EPYC).", "PBEsol DFPT permittivity and Born charges with their ground state (36 atoms, 24 k-points, further k-points of its own for the field's response, spin-polarised): 7.0 min on 16 vCPUs (AMD EPYC).", "phono3py and FourPhonon, phonon Boltzmann transport with three-phonon scattering and randomly sampled four-phonon processes, after a fit of force constants to given forces (18 atoms, 390 three-phonon q-points): 4.6 min on 16 vCPUs (AMD EPYC).", "Together these used 30 vCPU-hours."]}}